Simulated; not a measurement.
{"formula": "BiFe6O2(PO4)6", "space_group": "Pm", "property": "Bader charges", "method": {"name": "r²SCAN+U (U = 2.5 eV on Fe), with Bader's analysis of the density", "program": "our DFT code", "known_error": "In our tests on over 100 crystals, our DFT code's and VASP's mean charges of an element differed by 0.01 e in the median, and by about 0.3 e at most, in perchlorates, where our DFT code's match a calculation with all the electrons."}, "notes": ["Sites are numbered by element in the order of the structure's list, and are given only where an element's atoms differ by 0.05 e or more.", "A Bader charge is not an oxidation state: in a salt it's usually smaller, and in an alloy it also counts how the atoms share the space.", "Our own script averages the atoms' charges, and gives any maximum of the density on a bond between two like atoms of a non-metal or metalloid to those atoms.", "Electrons between the atoms, as in an electride, count as an atom's unless the density has a maximum there.", "The values leave out spin–orbit coupling.", "The remaining notes are on the crystal's structure and ground state.", "r²SCAN+U can choose the wrong magnetic order, or give one to a crystal that really has none."], "caution": "The crystal's structure or ground state is in some doubt; see the notes after the results.", "values": {"mean_charges_e": {"Bi": 2.14, "Fe": 2.02, "P": 3.89, "O": -1.44}, "charges_of_unlike_sites_e": {"Fe1": 2.02, "Fe2": 2.05, "Fe3": 1.99, "Fe4": 2.03, "Fe5": 2.0, "O1": -1.47, "O2": -1.45, "O3": -1.51, "O4": -1.52, "O5": -1.46, "O6": -1.17, "O7": -1.47, "O8": -1.46, "O9": -1.49, "O10": -1.19, "O11": -1.44, "O12": -1.48, "O13": -1.5, "O14": -1.5, "O15": -1.39, "O16": -1.49, "O17": -1.39, "O18": -1.46, "O19": -1.5, "O20": -1.49}, "mean_basin_volumes_Å3": {"Bi": 18.0, "Fe": 8.0, "P": 2.8, "O": 15.1}}, "structure": {"cell": {"a": 7.555, "b": 6.314, "c": 10.276, "beta": 100.1}, "sites": [["Bi", "1a", -0.0027, 0, 0.0005], ["Fe", "1a", -0.0011, 0, 0.387], ["Fe", "1a", 0.4228, 0, 0.6175], ["Fe", "1b", 0.2989, 0.5, 0.9902], ["Fe", "1b", 0.8568, 0.5, 0.7409], ["Fe", "2c", 0.6425, 0.2551, 0.1916], ["P", "1a", 0.3335, 0, 0.2949], ["P", "1a", 0.3889, 0, 0.9455], ["P", "1a", 0.8578, 0, 0.6691], ["P", "1b", 0.4223, 0.5, 0.6993], ["P", "1b", 0.9151, 0.5, 0.4195], ["P", "1b", 0.9651, 0.5, 0.0668], ["O", "1a", 0.1389, 0, 0.2118], ["O", "1a", 0.284, 0, 0.4353], ["O", "1a", 0.4353, 0, 0.8089], ["O", "1a", 0.5638, 0, 0.0495], ["O", "1a", 0.665, 0, 0.5915], ["O", "1a", 0.776, 0, 0.2776], ["O", "1a", 0.9908, 0, 0.5739], ["O", "1b", 0.157, 0.5, 0.1407], ["O", "1b", 0.2987, 0.5, 0.8011], ["O", "1b", 0.53, 0.5, 0.0879], ["O", "1b", 0.6192, 0.5, 0.7716], ["O", "1b", 0.7359, 0.5, 0.3153], ["O", "1b", 0.8678, 0.5, 0.5572], ["O", "1b", 0.9951, 0.5, 0.9216], ["O", "2c", 0.0218, 0.3055, 0.391], ["O", "2c", 0.2653, 0.1855, 0.9722], ["O", "2c", 0.3869, 0.3039, 0.6098], ["O", "2c", 0.4366, 0.1985, 0.271], ["O", "2c", 0.8589, 0.2985, 0.0909], ["O", "2c", 0.8931, 0.1903, 0.7646]], "relaxed_in": "r²SCAN+U (U = 2.5 eV on Fe)", "starting_structure": "a calculated one from the Alexandria database"}, "ground_state": {"method": "r²SCAN+U", "program": "our DFT code", "energy_above_hull_meV_per_atom": 51, "magnetic_order": "antiferromagnetic", "kind_of_order_is_decided_in_this_method": false}, "notes_on_the_results": {"notes": ["The remaining notes are on the crystal's structure and ground state.", "The magnetic order is undecided, since the lowest states are too close to rank with confidence.", "The ground state's Fermi level lies about 0.3 eV below a gap of about 2.0 eV, with 2 holes between them for every 78 atoms. A functional without exact exchange, or a high symmetry, can spread out a carrier that the real crystal traps.", "The crystal comes out as a metal with its U, which suits insulators: a U favours moments, and an order of charges or orbitals that would open a gap can be missed."]}, "run_times": {"this_property": ["Our DFT code, r²SCAN+U single point with Bader charges (78 atoms, 96 k-points, spin-polarised): 9.8 min on 32 vCPUs (AMD EPYC)."]}}